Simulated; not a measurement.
{"material": "amorphous SiO₂/largely crystalline HfO₂ with an oxide layer of Sc, at 10.9×10¹⁴ cations/cm²", "family": "thinner and thicker dipole layers between amorphous silica and largely crystalline hafnia", "design": {"dopant": "Sc", "codopant": null, "share": 50, "cations": 12}, "added_cations_1e14_per_cm2": {"Sc": 10.88}, "method": "Learned potentials made this structure. NEP89 quenched the two films, and PET-MAD relaxed them, and then, with every mass set to 25 u, melted the middle of the stack at 5000 K, held it at 3200 K for 4.5 ps, cooled it to 1400 K in 9 ps and then to 100 K, and relaxed it. r²SCAN at 500 eV (PAW, Γ point, dipole correction) then relaxed it for up to 12 steps, towards 0.12 eV/Å. Atoms tagged 0 stayed where the potentials put them, and those tagged 2 moved as one body. The undoped stacks' and crystalline oxides' values were calculated beforehand in the DFT code, with the same PAW files. A threshold shift is the vacuum step of a blank, which is the same stack with a layer of HfO₂, less this stack's. The blank's layer has as many cations as this one. What HSE06 adds to the blank is taken from a blank with eight. No cell was tested for whether bonds still join the silica to the hafnia.", "check_against_measurements": "At this dose the method failed its check. With La, Al and Y, mean shifts from the blank were 0.37 V off, where predicting no shift gives 0.29, though the three came out in the measured order. From the stack with no layer, which wasn't the check's zero, they were 0.20 V off. The measured values were interpolated or scaled from other doses, and the other elements and quantities are unchecked at this one. Measured with Sc alone, in other stacks: −0.05 V for a whole film of its oxide, with fixed charge taken out (Adachi et al., ECS Transactions 11(4), 157, 2007).", "limits": "There is no silicon channel, gate metal or fixed charge, and the layer was put at the interface by hand. The potentials have no explicit long-range electrostatics. PET-MAD's energies favour large dipoles more than r²SCAN's do, so it probably exaggerates differences between layers. The slab's free faces can set its gap. The melt's height is fixed by an assumed volume for each oxide, which the added thickness mostly repeats.", "note": "This is one small glass. Its step scatters from glass to glass by 0.6 to 1.2 V, depending on the layer, so only the mean of many is a prediction. A state's shares are as the DFT code divides it among the atoms, and another division would give other shares.", "zero_of_the_shifts": "The blank only adds HfO₂ to HfO₂, which should shift nothing, yet its vacuum step lies 0.41 ± 0.05 V from that of the stack with no layer, for an unknown cause. So the zero of these shifts is unsure by about that much, and those from the blank were mostly more negative than the measured ones. This layer's mean shift is negative from the blank and positive from the stack with no layer, so the calculation doesn't show which way it moves a threshold.", "threshold_shift_of_all_cells_V": {"mean": -0.152, "standard_error": 0.078, "cells": 127, "mean_from_the_stack_with_no_layer": 0.263}, "r2SCAN": {"vacuum_step_hafnia_less_silica_eV": 0.637, "slab_gap_eV": 2.821, "highest_filled_state_shares": {"O": 0.95, "Si": 0.0, "Hf": 0.04, "Sc": 0.0}, "lowest_empty_state_shares": {"O": 0.56, "Si": 0.41, "Hf": 0.02, "Sc": 0.02}, "threshold_shift_V": -2.497, "largest_force_left_eV_per_angstrom": 0.098, "dopants": {"Sc": {"effective_coordination_number": 4.71, "oxygen_bond_angstrom": 2.069, "share_of_its_oxygens_on_Si": 0.34, "share_of_its_oxygens_on_Hf": 0.54}}, "Si_O_Si_bridges": 41, "oxygens_on_one_Si": 13, "O_O_bonds": 0}, "structure_from_the_learned_potentials": {"cell_angstrom": [10.5, 10.5, 30.0], "elements": "O Si O O O O Si O O O Si O O Si O O Si Si Si O O Si O O O Si Si O Si O O O Si O O Si Si O O Si O Si O Si O O O O Si Si O O Si O O Si O O Si O O O O O O O Si O O O Si O O O Hf O O O O O Hf O O Hf O O Hf O O O Hf O O O Hf O O O Hf O Hf O O O O O O O O O O O Hf O O Hf Hf Hf O O Hf O O Hf Hf Hf Hf Hf Hf Hf O O O Hf Hf Hf O O O O O O Hf O O O Sc Sc O O Sc Sc Sc O O O Sc O O Sc Sc Sc O O O O O O O Sc O O Sc Sc", "tags": "010010001011001101110100101100110100100110001000000100100001011101101111112212221112112212212112212111222112122222112122222121222111111121111212111111111111111111111111111111", "positions_angstrom": [[7.891, 5.193, 6.579], [9.26, 1.316, 10.983], [6.822, 0.282, 8.309], [1.609, 0.13, 8.259], [1.91, 2.138, 10.44], [0.536, 1.276, 6.138], [8.693, 3.921, 7.243], [8.406, 7.182, 8.28], [3.68, 8.804, 11.722], [0.491, 7.145, 8.172], [8.358, 5.066, 10.131], [7.916, 1.71, 10.117], [2.058, 3.404, 5.629], [9.74, 7.282, 9.219], [9.619, 6.122, 10.322], [6.499, 8.504, 10.256], [4.563, 2.6, 8.518], [2.268, 7.927, 11.539], [2.875, 3.467, 10.677], [6.976, 5.862, 9.754], [5.439, 8.671, 8.012], [9.925, 8.924, 11.668], [3.94, 5.146, 5.49], [1.858, 6.798, 5.9], [2.546, 4.824, 9.807], [4.308, 0.776, 6.189], [6.128, 6.918, 10.619], [1.098, 9.028, 11.884], [6.03, 9.64, 9.162], [7.02, 7.79, 6.106], [3.076, 0.048, 17.228], [3.706, 0.892, 12.399], [7.302, 1.797, 8.575], [9.782, 8.629, 10.074], [4.41, 7.724, 5.744], [0.564, 7.515, 6.576], [4.504, 5.706, 16.104], [9.622, 7.086, 5.948], [4.414, 2.258, 5.44], [10.015, 3.122, 13.604], [9.188, 10.366, 11.75], [1.221, 1.483, 9.062], [6.127, 2.892, 8.615], [3.434, 6.524, 6.226], [3.166, 3.938, 12.199], [3.928, 3.719, 7.563], [5.436, 10.142, 5.832], [4.317, 1.161, 7.78], [8.194, 6.815, 6.7], [3.628, 3.622, 5.974], [8.135, 2.38, 7.291], [2.235, 6.766, 12.607], [0.884, 2.815, 6.558], [3.536, 6.479, 7.836], [10.271, 1.194, 9.697], [1.424, 10.497, 6.637], [8.848, 4.271, 8.804], [2.868, 0.084, 5.901], [5.616, 8.594, 6.395], [9.681, 2.265, 12.225], [0.703, 9.109, 6.319], [6.331, 6.644, 12.204], [1.134, 2.819, 13.97], [4.992, 0.024, 10.138], [10.112, 3.799, 6.47], [4.213, 2.803, 10.061], [3.228, 6.253, 9.409], [1.507, 2.741, 8.074], [4.584, 6.441, 10.309], [9.538, 7.854, 12.82], [4.122, 10.278, 11.425], [2.279, 7.452, 10.001], [10.12, 5.7, 17.196], [6.504, 0.963, 20.856], [10.006, 0.716, 23.03], [8.258, 10.1, 22.744], [3.982, 5.225, 14.576], [6.506, 9.778, 24.555], [8.257, 7.376, 22.551], [8.254, 2.126, 22.544], [8.219, 7.566, 20.344], [3.033, 6.212, 20.91], [2.919, 8.764, 20.657], [4.755, 8.63, 24.132], [4.798, 6.226, 18.988], [10.035, 0.495, 17.176], [1.255, 8.632, 24.136], [1.254, 4.853, 22.746], [8.112, 1.048, 18.848], [4.755, 10.101, 22.741], [8.255, 3.377, 24.13], [10.245, 8.242, 16.022], [8.256, 4.851, 22.744], [1.158, 9.108, 18.698], [6.474, 10.141, 19.107], [3.006, 2.085, 24.5], [3.01, 7.336, 24.508], [8.364, 3.623, 18.496], [6.505, 5.965, 23.035], [3.046, 3.531, 20.708], [6.417, 4.958, 19.01], [3.164, 5.423, 17.032], [4.753, 4.853, 22.745], [6.502, 7.337, 24.503], [6.504, 2.085, 24.498], [1.501, 6.429, 18.903], [3.105, 1.025, 20.931], [4.752, 7.377, 22.548], [4.711, 3.677, 18.788], [4.753, 2.126, 22.544], [10.002, 2.084, 24.503], [1.255, 10.102, 22.743], [3.005, 0.716, 23.029], [1.252, 7.379, 22.554], [4.616, 8.934, 18.84], [8.249, 2.404, 20.408], [8.257, 8.629, 24.134], [3.048, 4.958, 19.196], [3.004, 9.778, 24.556], [1.252, 2.129, 22.546], [4.754, 3.377, 24.13], [10.007, 9.776, 24.559], [10.003, 7.334, 24.512], [9.924, 10.291, 19.187], [10.005, 5.967, 23.038], [1.24, 2.529, 20.458], [1.254, 3.38, 24.132], [6.507, 0.714, 23.028], [3.004, 5.968, 23.037], [1.196, 7.668, 20.43], [1.251, 1.044, 19.155], [6.559, 3.556, 20.515], [9.966, 8.756, 20.602], [2.483, 1.326, 14.025], [4.71, 7.585, 20.455], [4.782, 2.407, 20.451], [6.504, 4.526, 24.558], [6.467, 8.72, 20.579], [5.843, 4.91, 16.691], [9.851, 0.967, 20.87], [3.825, 1.767, 15.253], [10.004, 4.525, 24.56], [2.928, 10.323, 19.296], [3.003, 4.526, 24.56], [8.163, 5.916, 15.067], [9.067, 2.902, 14.909], [0.782, 8.08, 14.351], [7.222, 4.068, 15.404], [7.99, 6.336, 18.659], [9.958, 6.248, 20.761], [8.776, 6.945, 16.685], [8.328, 5.815, 13.054], [1.432, 6.597, 16.851], [9.938, 3.499, 20.624], [4.78, 1.046, 18.944], [6.525, 4.307, 13.63], [8.669, 2.005, 17.062], [1.122, 6.22, 14.896], [1.301, 3.872, 18.891], [4.997, 5.102, 12.896], [4.321, 8.866, 16.813], [1.77, 5.003, 13.603], [2.371, 8.248, 16.142], [5.904, 10.205, 17.008], [6.821, 2.299, 16.414], [10.2, 4.696, 13.197], [6.548, 6.184, 20.842], [8.24, 9.008, 18.758], [5.0, 7.234, 16.008], [5.006, 1.48, 16.88], [1.469, 10.258, 14.573], [8.138, 4.446, 11.553], [10.032, 4.942, 19.088], [1.204, 9.88, 16.66]]}, "structure_after_r2SCAN": {"cell_angstrom": [10.5, 10.5, 30.0], "elements": "O Si O O O O Si O O O Si O O Si O O Si Si Si O O Si O O O Si Si O Si O O O Si O O Si Si O O Si O Si O Si O O O O Si Si O O Si O O Si O O Si O O O O O O O Si O O O Si O O O Hf O O O O O Hf O O Hf O O Hf O O O Hf O O O Hf O O O Hf O Hf O O O O O O O O O O O Hf O O Hf Hf Hf O O Hf O O Hf Hf Hf Hf Hf Hf Hf O O O Hf Hf Hf O O O O O O Hf O O O Sc Sc O O Sc Sc Sc O O O Sc O O Sc Sc Sc O O O O O O O Sc O O Sc Sc", "tags": "010010001011001101110100101100110100100110001000000100100001011101101111112212221112112212212112212111222112122222112122222121222111111121111212111111111111111111111111111111", "positions_angstrom": [[7.891, 5.193, 6.579], [9.254, 1.413, 10.925], [6.822, 0.282, 8.309], [1.609, 0.13, 8.259], [1.89, 2.114, 10.437], [0.536, 1.276, 6.138], [8.693, 3.921, 7.243], [8.406, 7.182, 8.28], [3.647, 8.882, 11.678], [0.491, 7.145, 8.172], [8.308, 5.068, 10.121], [7.896, 1.778, 10.098], [2.058, 3.404, 5.629], [9.74, 7.282, 9.219], [9.572, 6.142, 10.329], [6.508, 8.494, 10.231], [4.563, 2.6, 8.518], [2.224, 8.055, 11.458], [2.818, 3.47, 10.641], [6.936, 5.859, 9.677], [5.439, 8.671, 8.012], [9.916, 9.056, 11.54], [3.94, 5.146, 5.49], [1.858, 6.798, 5.9], [2.502, 4.842, 9.783], [4.308, 0.776, 6.189], [6.122, 6.911, 10.587], [1.078, 9.204, 11.677], [6.03, 9.64, 9.162], [7.02, 7.79, 6.106], [2.961, 0.142, 16.896], [3.815, 0.985, 12.373], [7.302, 1.797, 8.575], [9.736, 8.688, 9.968], [4.41, 7.724, 5.744], [0.564, 7.515, 6.576], [4.315, 5.839, 15.851], [9.622, 7.086, 5.948], [4.414, 2.258, 5.44], [9.937, 3.309, 13.469], [9.156, 10.468, 11.671], [1.221, 1.483, 9.062], [6.127, 2.892, 8.615], [3.434, 6.524, 6.226], [3.044, 3.887, 12.17], [3.928, 3.719, 7.563], [5.436, 10.142, 5.832], [4.317, 1.161, 7.78], [8.194, 6.815, 6.7], [3.628, 3.622, 5.974], [8.135, 2.38, 7.291], [2.052, 6.942, 12.557], [0.884, 2.815, 6.558], [3.536, 6.479, 7.836], [10.237, 1.245, 9.619], [1.424, 10.497, 6.637], [8.848, 4.271, 8.804], [2.868, 0.084, 5.901], [5.616, 8.594, 6.395], [9.727, 2.396, 12.098], [0.703, 9.109, 6.319], [6.35, 6.647, 12.152], [1.013, 3.055, 13.94], [5.009, 0.033, 10.114], [10.112, 3.799, 6.47], [4.174, 2.834, 10.039], [3.21, 6.262, 9.407], [1.507, 2.741, 8.074], [4.562, 6.412, 10.324], [9.515, 7.969, 12.647], [4.164, 10.339, 11.427], [2.292, 7.498, 9.948], [9.904, 5.972, 16.986], [6.35, 0.908, 20.476], [9.809, 0.65, 22.633], [8.061, 10.033, 22.346], [3.791, 5.376, 14.329], [6.309, 9.711, 24.157], [8.06, 7.31, 22.154], [8.057, 2.06, 22.146], [8.014, 7.474, 19.943], [2.855, 6.136, 20.523], [2.737, 8.677, 20.282], [4.558, 8.564, 23.735], [4.602, 6.061, 18.671], [9.84, 0.542, 16.799], [1.058, 8.566, 23.738], [1.057, 4.787, 22.348], [7.943, 0.974, 18.48], [4.558, 10.034, 22.343], [8.058, 3.311, 23.732], [10.131, 8.394, 15.738], [8.059, 4.785, 22.346], [1.028, 8.902, 18.191], [6.312, 10.096, 18.693], [2.81, 2.018, 24.102], [2.813, 7.27, 24.111], [8.243, 3.592, 18.126], [6.308, 5.899, 22.637], [2.862, 3.448, 20.298], [6.239, 4.889, 18.584], [2.954, 5.624, 16.745], [4.556, 4.786, 22.347], [6.305, 7.271, 24.105], [6.307, 2.019, 24.1], [1.263, 6.239, 18.646], [2.868, 0.956, 20.534], [4.554, 7.311, 22.151], [4.485, 3.456, 18.27], [4.556, 2.06, 22.146], [9.805, 2.017, 24.105], [1.058, 10.035, 22.345], [2.808, 0.65, 22.631], [1.055, 7.313, 22.156], [4.411, 8.815, 18.399], [8.081, 2.348, 20.044], [8.06, 8.563, 23.737], [2.842, 4.861, 18.801], [2.807, 9.712, 24.158], [1.055, 2.062, 22.148], [4.557, 3.311, 23.732], [9.81, 9.71, 24.161], [9.806, 7.268, 24.114], [9.725, 10.21, 18.763], [9.808, 5.901, 22.64], [1.064, 2.387, 20.041], [1.056, 3.313, 23.734], [6.31, 0.648, 22.63], [2.807, 5.901, 22.639], [1.005, 7.591, 20.08], [1.064, 0.848, 18.738], [6.355, 3.48, 20.07], [9.782, 8.692, 20.161], [2.444, 1.653, 13.802], [4.534, 7.492, 20.06], [4.6, 2.33, 20.083], [6.307, 4.459, 24.16], [6.294, 8.654, 20.134], [5.618, 4.96, 16.388], [9.674, 0.891, 20.448], [3.638, 2.117, 15.14], [9.808, 4.458, 24.162], [2.789, 10.212, 18.934], [2.806, 4.459, 24.162], [7.958, 6.026, 14.788], [8.904, 3.048, 14.688], [0.845, 8.166, 14.178], [7.019, 4.118, 15.111], [7.677, 6.307, 18.255], [9.731, 6.178, 20.375], [8.557, 7.174, 16.441], [8.47, 6.092, 12.91], [1.189, 6.954, 16.738], [9.794, 3.417, 20.249], [4.603, 0.898, 18.679], [6.115, 3.982, 13.451], [8.469, 2.022, 16.725], [0.955, 6.318, 14.824], [1.123, 3.7, 18.447], [4.897, 5.096, 12.709], [4.216, 9.028, 16.377], [1.729, 5.133, 13.622], [2.25, 8.443, 15.654], [5.76, 10.315, 16.676], [6.618, 2.393, 16.151], [10.145, 4.865, 13.042], [6.368, 6.121, 20.462], [8.09, 8.886, 18.243], [4.896, 7.329, 15.71], [4.784, 1.728, 16.728], [1.422, 10.595, 14.295], [8.055, 4.511, 11.556], [9.932, 4.869, 18.719], [1.082, 10.122, 16.297]]}, "run_times": ["melt and quench of 2 cells with the learned potential PET-MAD, 64 runs (174 atoms): 2,165 to 7,647 s each on 4 vCPUs (AMD EPYC, Intel Xeon).", "r²SCAN relaxation, 128 runs (174 atoms): 92 to 1,336 s each on 16 vCPUs (AMD EPYC, Intel Xeon).", "HSE06 single point, 4 runs (174 atoms): 486 to 856 s each on 16 vCPUs (AMD EPYC, Intel Xeon)."]}